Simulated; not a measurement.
{"formula": "C20H22CuN4O8", "space_group": "P-1", "property": "magnetic ground state among collinear orders", "method": {"name": "r²SCAN+rVV10", "program": "dft", "known_error": "On insulators without a U in our tests, it told rightly whether a magnet has a net moment or is an antiferromagnet in 124 of 135, missed measured ordered moments by 0.4 μB on average, and gave an order to 9 of 22 that really have none. Its competing phases and elements may have used any of our builds. Put on one zero, their energies agreed within 0.13 meV per atom in nine of ten, but about one magnetic run in fifty ended in another state."}, "notes": ["The moments are spins alone, and a site's is that within a sphere whose radius is about 0.4 of its atom's shortest bond.", "A label such as N1 counts that element's sites, in the structure's order.", "r²SCAN binds monovalent Cu in oxides too weakly against divalent Cu and the metal, by about 0.1 eV for each Cu atom in our test against measurement. So it makes Cu₂O unstable against CuO and Cu, though the real one is stable.", "Without a U, the gap in r²SCAN+rVV10 of a compound with moments on an open d shell can be several times too narrow."], "caution": "Some of these results are doubtful; see the notes after them.", "values": {"magnetic_order": "ferromagnetic", "kind_of_order_is_decided_in_this_method": false, "net_moment_μB_per_formula_unit": 1.0, "magnetisation_T": 0.024, "site_moments_μB": {"N1": 0.05, "Cu": 0.71}}, "structure": {"cell": {"a": 6.289, "b": 6.577, "c": 12.033, "alpha": 96.29, "beta": 96.24, "gamma": 103.34}, "sites": [["N", "2i", 0.2353, 0.1173, 0.1261], ["N", "2i", 0.4288, 0.7487, 0.7879], ["H", "2i", -0.0126, 0.6483, 0.4085], ["H", "2i", 0.049, 0.6267, 0.9176], ["H", "2i", 0.0813, 0.0515, 0.2719], ["H", "2i", 0.1313, 0.7306, 0.6115], ["H", "2i", 0.1881, 0.6944, 0.0445], ["H", "2i", 0.1539, 0.2801, 0.8412], ["H", "2i", 0.2103, 0.2001, 0.4697], ["H", "2i", 0.2659, 0.6718, 0.7771], ["H", "2i", 0.3786, 0.2204, 0.8468], ["H", "2i", 0.3562, 0.2723, 0.6723], ["H", "2i", 0.4992, 0.2255, 0.0327], ["Cu", "1a", 0, 0, 0], ["C", "2i", 0.1631, 0.6818, 0.4361], ["C", "2i", 0.2113, 0.6195, 0.2329], ["C", "2i", 0.2319, 0.1169, 0.2396], ["C", "2i", 0.2446, 0.7269, 0.5498], ["C", "2i", 0.3046, 0.6772, 0.3548], ["C", "2i", 0.3864, 0.2317, 0.4962], ["C", "2i", 0.4422, 0.2007, 0.2955], ["C", "2i", 0.4418, 0.2004, 0.1121], ["C", "2i", 0.4713, 0.7657, 0.5857], ["C", "2i", 0.4683, 0.2737, 0.6098], ["O", "2i", 0.0052, 0.5351, 0.2084], ["O", "2i", 0.1158, 0.7447, 0.9787], ["O", "2i", 0.2244, 0.1672, 0.8571], ["O", "2i", 0.3368, 0.6567, 0.1589]], "relaxed_in": "r²SCAN+rVV10", "starting_structure": "a measured one from the Crystallography Open Database"}, "ground_state": {"method": "r²SCAN+rVV10", "program": "dft", "energy_above_hull_meV_per_atom": 159}, "notes_on_the_results": {"notes": ["The lowest orders that were compared lie within 1 meV per magnetic atom of each other, so in this method the crystal would order only below about 10 K, if at all, unless other pairs of spins couple more strongly.", "Its volume ends 6% smaller than in the measured structure from which it began. The calculation leaves out thermal and zero-point expansion.", "The magnetic order is undecided, since the lowest states are too close to rank with confidence. One of them has opposed spins and no net moment, and the values are for another.", "This is the lowest state found from nine collinear starts. With the full k-points, and relaxed only where that promised a gain, the best other state, in which the share of Cu–Cu pairs that are opposed is all at 6.29 Å, none at 6.58 Å and none at 12.03 Å, lies within 0.1 meV per Cu of it."]}}